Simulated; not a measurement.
{"formula": "MgZnSeS", "space_group": "P3m1", "property": "point defect", "of": {"defect": "V on Mg's site"}, "method": {"name": "HSE06 supercell at one k-point, with the atoms held where r²SCAN left them after a search in PBEsol, and corrected for its size", "program": "VASP 6.6.1, with our DFT code for the band gap and the permittivities, and pydefect 0.10.1 for the correction", "known_error": "Twelve levels of V to Ni in five semiconductors, none an oxide or halide, lay 0.2 eV too near the valence band on average and up to 0.75."}, "notes": ["Charges from +3 to −1 were calculated, in a supercell of 48 atoms whose images lie 10.4 Å apart. There, at one mean-value k-point, away from Γ, VASP relaxed 27 defect structures with PBEsol, and then, with r²SCAN, the best at each charge that the defect held. A relaxation stops, often at its first step in the second functional, once it is predicted to gain under 4 meV more in the first or 8 meV in the second, and that gain is counted. One that runs out of steps may have up to 50 meV left. The size correction (after Kumagai and Oba) uses a static permittivity of 7.8 to 8.2 by axis.", "VASP then ran HSE06 on four of the defect's structures and on the perfect cell, with the atoms held. Those are the states that were stable in r²SCAN or might become so, with any other spin that lay lowest in PBEsol but that neither of the two could hold, and the hybrid hasn't tested any other charge. The valence-band top is the perfect cell's highest level, moved by r²SCAN's step from its k-point to the true top, and the gap of 2.9 eV is HSE06's by our DFT code.", "Where V has a partly filled d or f shell, its levels are less sure, since its structures and spins come from semilocal functionals, and a hybrid too can misplace such a shell.", "Only the nearest neighbours are listed, so longer bonds may be left out.", "The remaining notes are on the crystal's structure and ground state.", "The gap in r²SCAN is typically 20 to 30% too narrow, by our tests."], "caution": "Some of these results are doubtful; see the notes after them.", "structure": {"cell": {"a": 3.995, "c": 6.586}, "sites": [["Mg", "1a", 0, 0, 0], ["Zn", "1b", "1/3", "2/3", 0.4793], ["Se", "1b", "1/3", "2/3", 0.8512], ["S", "1a", 0, 0, 0.3727]], "relaxed_in": "r²SCAN", "starting_structure": "a calculated one from the Open Quantum Materials Database"}, "values": {"host_band_gap_eV": 2.86, "stable_charges": [1, 0], "transition_levels": [{"charges": "+1/0", "above_valence_band_eV": 1.77, "below_conduction_band_eV": 1.09}]}, "ground_state": {"method": "r²SCAN", "program": "our DFT code", "energy_above_hull_meV_per_atom": 86, "magnetic_order": "none"}, "notes_on_the_results": {"notes": ["As the Fermi level rises through the gap, the defect's charge goes from +1 to 0. (+1/0) lies 1.77 eV above the valence-band top and 1.09 eV below the conduction-band bottom. No negative state was found to be stable in the gap.", "Counting from the valence-band top, the study from r²SCAN's energies, in the same gap, has (+2/+1) at 0.22 eV; (+1/0) at 1.91 eV.", "At a charge of +1, with two unpaired electrons and 93% of the atoms' spin on one V, it has 1 S at 2.38 Å and 3 Se at 2.44 Å, where Mg had 1 S at 2.45 Å and 3 Se at 2.51 Å. At a charge of 0, with three unpaired electrons and 96% of the atoms' spin on one V, it has 1 S at 2.43 Å and 3 Se at 2.54 Å, where Mg had 1 S at 2.45 Å and 3 Se at 2.51 Å.", "HSE06 often makes so wide a gap too narrow, by a few tenths of an eV or, in the widest, by over 2 eV, so levels may lie further from one edge or both than is given, and one just inside the true gap may be missed."]}, "run_times": {"this_property": ["Our DFT code, r²SCAN single point (4 atoms, 144 k-points): 6 s on 4 vCPUs (AMD EPYC).", "Our DFT code, HSE06 single point (4 atoms, 144 k-points): 11 s on 16 vCPUs (AMD EPYC).", "Our DFT code, r²SCAN single point with band energies (4 atoms, 243 k-points, bands at 4 k-points): 6 s on 4 vCPUs (AMD EPYC).", "Our DFT code, r²SCAN DFPT Γ-point phonons, permittivity and Born charges with their ground state (4 atoms, 196 k-points, further k-points of its own for the field's response): 20 s on 4 vCPUs (AMD EPYC).", "pydefect, finite-size charge corrections, 29 runs: 2 to 4 s each on 4 vCPUs, summing to 77 s.", "Its runs, timed or not, include those on the perfect crystal, and the semilocal search for the defect's structures."]}}